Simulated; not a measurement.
{"formula": "NbV8Mo3", "space_group": "P3m1", "property": "optical response and colour of a metal", "method": {"name": "r²SCAN", "program": "dft", "known_error": "In our tests on 21 metals, its reflectance near 633 nm missed the measured one by 4 percentage points in the median, but by 19 to 28 in copper, TiN and AuAl₂, and in an earlier test by 38 in VN."}, "notes": ["The spectrum is that of independent particles, without local fields or spin–orbit coupling. The free electrons' damping isn't calculated, but taken as 0.1 eV. The transitions between bands are smeared by 0.1 eV, and their lifetimes, which would smooth peaks and dips, are left out.", "A reflectance is a flat surface's at normal incidence, and the colour is that of its mirror reflection in daylight. They and ε are means over polarisations. The film is free-standing and has that mean ε, and the sunlight is AM1.5G. The sphere is far smaller than the wavelength, and a value for a range is a mean over photon energy.", "The lowest plasmon is taken as the first energy at which ε₁ rises through zero with an ε₂ under 2, or under 5 if that zero is sharp. The strongest peak of energy loss can lie far higher. Over 8 eV ε₁ often grazes zero, so the plasmon can be many eV wide, and another zero could have counted. Its energy hasn't been tested against measurement."], "values": {"unscreened_plasma_energy_of_free_electrons_eV": 3.21, "least_unscreened_plasma_energy_over_polarisations_eV": 2.58, "polarisation_of_plasmon_and_onset": "across c", "lowest_plasmon_eV": 10.26, "interband_onset_eV": null, "reflectance_percent": {"450 nm": 61, "550 nm": 62, "633 nm": 61, "650 nm": 61}, "permittivity_at_633_nm": {"ε1": 6.8, "ε2": 38}, "interband_ε2": {"0.5 eV": 66, "0.75 eV": 50, "1 eV": 50, "1.25 eV": 47, "1.5 eV": 44, "2 eV": 37, "3 eV": 21, "5 eV": 13}, "colour_CIELAB": {"L*": 83, "a*": -1, "b*": 1, "C*": 2}, "sunlight_absorbed_by_an_opaque_piece_percent": 38, "daylight_through_a_10_nm_film_percent": 11, "width_of_hyperbolic_range_eV": 0.0, "absorption_of_a_small_sphere_in_water_um2_per_um3": {"400 to 700 nm": 8.9, "700 to 1350 nm": 2.8}, "mean_interband_ε2_from_800_to_2500_nm": 50}, "structure": {"cell": {"a": 4.974, "c": 8.061}, "sites": [["Nb", "1a", 0, 0, 0], ["V", "1b", "1/3", "2/3", 0.0619], ["V", "1b", "1/3", "2/3", 0.5609], ["V", "3d", 0.1639, 0.8361, 0.3144], ["V", "3d", 0.5026, 0.4974, 0.8086], ["Mo", "1a", 0, 0, 0.6211], ["Mo", "1c", "2/3", "1/3", 0.1223], ["Mo", "1c", "2/3", "1/3", 0.5014]], "relaxed_in": "r²SCAN", "starting_structure": "a calculated one from the Alexandria database"}, "ground_state": {"method": "r²SCAN", "program": "dft", "energy_above_hull_meV_per_atom": 87, "magnetic_order": "none"}, "notes_on_the_results": {"notes": ["The free electrons' plasma energy is 3.21 eV (3.5 across c and 2.6 along c). The plasmon is given for light polarised across c, where the crystal conducts best. That polarisation's ε₁ first rises through zero at 0.38 eV, but with an ε₂ of 89 that is too damped to count as a plasmon. The lowest zero that is sharp, or has little loss, is the plasmon at 10.26 eV.", "Up to 8 eV, the mean ε₂ of the transitions between bands has a local peak of 28 at 4.1 eV. For light polarised across c, the ε₂ of the transitions between bands is already over 1 at 0.3 eV, the lowest energy that is looked at, so no onset is given. A clear window, in which it stays under 1 just above the plasmon, is looked for only where the plasmon lies under 5 eV.", "The absorption of a small sphere of it in water has no strong, clear peak between 0.5 and 5 eV, but rises to 27 μm² per μm³ by 5 eV. The sphere's plasmon needs ε₁ near −3.5 and a small ε₂.", "From 2.32 eV to 2.53 eV, ε₁ is negative for one polarisation and positive for another, and that is the widest of several such stretches. But to count as hyperbolic it has to be larger in size than ε₂ in both, and no such range is 0.05 eV wide. Within that stretch it comes nearest at 2.41 eV, where ε is −3.5 + 36i across c and 3.5 + 34i along c."]}, "run_times": {"this_property": ["r²SCAN single point with independent-particle optics (12 atoms, 450 k-points, 196 bands, k·p interpolation between the k-points): 4.4 min on 4 vCPUs (Intel Xeon)."]}}